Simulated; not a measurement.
{"formula": "Li2GeBr4", "space_group": "Fdd2", "property": "spin–orbit splittings at the band edges", "method": {"name": "r²SCAN with spin–orbit coupling", "program": "dft", "known_error": "In our tests on 11 semiconductors with no atom heavier than tellurium, r²SCAN's split-off energies were typically 5% under the measured ones (in Carrier and Wei, arXiv:cond-mat/0403409), while its gaps are usually too narrow, and its spin splittings have had only one test against measurement (Sakano et al., arXiv:1205.3005)."}, "notes": ["The bands, and so the gap, were made self-consistent with spin–orbit coupling, with no atom moved.", "Coordinates of k are in the reciprocal axes of the conventional cell.", "The remaining notes are on the crystal's structure and ground state.", "The gap of a halide in r²SCAN+rVV10 is typically 25 to 35% too narrow, by our tests."], "values": {"r²SCAN_gap_without_the_coupling_eV": 2.78, "r²SCAN_gap_with_the_coupling_eV": 2.72, "valence_top_at": "near k = (0, 0.08, 0.5)", "conduction_bottom_at": "near k = (0.71, 0, 0)", "valence_spin_splitting_meV": 11, "conduction_spin_splitting_meV": 78}, "structure": {"cell": {"a": 13.018, "b": 14.02, "c": 7.661}, "sites": [["Li", "16b", 0.0245, 0.2308, 0], ["Ge", "8a", 0, 0, 0.2359], ["Br", "16b", 0.1141, 0.3321, 0.7535], ["Br", "16b", 0.1179, 0.3259, 0.2583]], "relaxed_in": "r²SCAN+rVV10", "starting_structure": "a calculated one from the Alexandria database"}, "ground_state": {"method": "r²SCAN+rVV10", "program": "dft", "energy_above_hull_meV_per_atom": 26, "magnetic_order": "none"}, "notes_on_the_results": {"notes": ["Without the coupling, neither edge is a threefold level that lies clear of the other bands, so no split-off energy is given.", "Spins at the valence edge: the band's two branches lie 11 meV apart, with their spins along [1 0 0]. The edge is a valley away from the k-points at which time reversal makes them meet, so it has no linear coefficient. Of such points the band comes nearest to the edge at the zone-boundary point k = (0.5, 0.5, 0.5), 144 meV lower, near which its branches part by 2αk, with α of 0.24 eV Å roughly along [1 0 1], 0.12 roughly along [1 −3 −3], and next to nothing at right angles to both.", "Spins at the conduction edge: the band's two branches lie 78 meV apart. The edge lies 0.141 Å⁻¹ from the zone-boundary point k = (1, 0, 0), where time reversal makes them meet, and 115 meV lower than the band there. That is more than the splitting, so the edge has been moved by something else, and no linear coefficient describes it. Close to that point the band's branches part by 2αk, with α of 1.54 eV Å along [1 0 0] and next to nothing across it, which doesn't count as the edge's."]}, "run_times": {"this_property": ["r²SCAN single point, 2 runs (14 atoms): 10 s (3×3×3 k-mesh) and 24 s (5×5×5 k-mesh) on 4 vCPUs (Intel Xeon).", "r²SCAN single point with band energies, 2 runs (14 atoms, 3×3×3 k-mesh): 9 s (bands at 48 k-points) and 13 s (bands at 66 k-points) on 16 vCPUs.", "r²SCAN+SOC single point with band energies (14 atoms, 3×3×3 k-mesh, with a search for the band edges over many further k-points): 45 s on 16 vCPUs (Intel Xeon).", "Together these used 20 vCPU-minutes."]}}